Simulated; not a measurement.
{"formula": "VBrCl", "space_group": "P3m1", "property": "one free layer's structure and bands, and the energy to peel it off the crystal", "method": {"name": "r²SCAN+U+rVV10 (U = 1 eV on V), with HSE06 for the gap that is marked so", "program": "dft", "known_error": "Layers with moments or a Hubbard U are all but untested against measurement, and in our tests of r²SCAN+rVV10 on others its exfoliation energies lay within the wide scatter of measurements for three crystals and 35% under the one measurement for a fourth, the gaps of 11 monolayers were on average a fifth narrower than tunnelling spectra give on a substrate (which itself narrows them), and the ionisation energies of three dichalcogenides were within 0.15 eV of the usual values on a substrate, so that with the narrow gaps their affinities came out 0.4 to 0.6 eV too large, while wide-gap BN's ionisation energy was 1.5 eV too small. Those tests were all without HSE06."}, "notes": ["The gap is called direct or indirect in the zone of the layer's magnetic cell.", "X lies along the layer's a, and Y along its b.", "Here k is in the reciprocal vectors of the layer's cell.", "The layer is polar, so its ionisation energies and affinities are for its lower face and then its upper one, by the heights in its structure.", "The layer's gap and levels depend on the Hubbard U, and on the program: in our tests on three such layers, two programs' gaps differed by 0.03 to 0.5 eV.", "The layer's values leave out spin–orbit coupling.", "The free layer keeps the order of spins that it has within the crystal, and no other was tried.", "The crystal's spins or orbitals distort it. The bulk structure given here averages that out, but the layer keeps it, and its strain and contacts are counted from the distorted crystal.", "The shortest contact between the crystal's layers is Br–Cl.", "The layer was relaxed with about 14 Å of vacuum between its images, keeping its symmetry, and wasn't tested for distortions or unstable vibrations. Its cell is converged to about 0.3% by its stress, with any steps made between relaxations in fixed cells.", "The space group and the ground state are the bulk crystal's, as are the sizes of the errors in the later notes, though their warnings about the method hold for the layer too.", "The remaining notes are on the crystal's structure and ground state.", "In our tests on five chlorides and bromides, the gap in r²SCAN with a U was up to 1.5 eV too narrow.", "r²SCAN+U+rVV10 can choose the wrong magnetic order, or give one to a crystal that really has none."], "caution": "Some of these results are doubtful; see the notes after them.", "structure": {"free_layer": {"layer_group_in_its_standard_setting": "pb11", "cell": {"a": 6.411, "b": 7.335, "gamma": 90.0}, "columns": ["element", "x", "y", "height_Å", "moment_within_its_sphere_μB"], "atoms": [["V", 0.084, 0.1203, 0.1, 2.5], ["V", 0.084, 0.6203, 0.1, -2.5], ["V", 0.584, 0.3796, 0.1, 2.5], ["V", 0.584, 0.8797, 0.1, -2.5], ["Br", 0.416, 0.1286, -1.448, -0.01], ["Br", 0.416, 0.6286, -1.448, 0.01], ["Br", 0.916, 0.3714, -1.448, -0.01], ["Br", 0.916, 0.8714, -1.448, 0.01], ["Cl", 0.2522, 0.3708, 1.448, 0.0], ["Cl", 0.2522, 0.8708, 1.448, 0.0], ["Cl", 0.7522, 0.1292, 1.448, 0.0], ["Cl", 0.7522, 0.6292, 1.448, 0.0]], "relaxed_in": "r²SCAN+U+rVV10 (U = 1 eV on V)"}, "bulk_crystal": {"cell": {"a": 3.684, "c": 6.004}, "sites": [["V", "1a", 0, 0, 0], ["Br", "1b", "1/3", "2/3", 0.2568], ["Cl", "1c", "2/3", "1/3", 0.7759]], "relaxed_in": "r²SCAN+U+rVV10 (U = 1 eV on V)", "starting_structure": "a calculated one from the Alexandria database"}}, "values": {"exfoliation_energy_meV_per_Å2": 13.6, "exfoliation_energy_meV_per_atom": 53, "layer_band_gap_eV": 3.23, "layer_gap_is_direct": null, "layer_least_direct_gap_eV": 3.23, "layer_least_direct_gap_at": "a point near k = (0.21, 0.5)", "layer_band_gap_hse06_eV": 4.27, "layer_ionisation_energy_eV": [5.88, 6.06], "layer_electron_affinity_eV": [2.66, 2.83], "layer_step_in_vacuum_level_eV": 0.17, "layer_magnetic_order": "antiferromagnetic", "layer_thickness_between_outermost_nuclei_Å": 2.9, "layer_strain_when_freed_percent": 0.0, "layer_spacing_in_the_crystal_Å": 6.0, "shortest_contact_between_layers_Å": 3.75}, "ground_state": {"method": "r²SCAN+U+rVV10", "program": "dft", "energy_above_hull_meV_per_atom": 10, "magnetic_order": "antiferromagnetic"}, "notes_on_the_results": {"notes": ["The layer's gap comes out indirect, with its valence top at a point near k = (0.25, 0.5) and its conduction bottom at a point 0.6 of the way from Γ to X, but by under 0.1 eV, too little for the method to settle.", "In HSE06, by the DFT code, at the same positions and without spin–orbit coupling or a dipole correction, the layer's gap is 4.27 eV. The crystal's gap in HSE06 is 4.20 eV.", "The cell given is the layer's magnetic one, with 2 times the area of its chemical cell.", "The remaining notes are on the crystal's structure and ground state.", "A non-collinear magnetic order, of which none was calculated, is likely to be lower.", "In its magnetic order, a distortion strains the crystal by up to 0.6% and shifts atoms by up to 0.03 Å, which is averaged out in the structure that is given."]}, "run_times": {"this_property": ["r²SCAN+U+rVV10 single point, 7 runs (12 atoms, 60 k-points, spin-polarised): 9 to 25 s each on 16 vCPUs (Intel Xeon), summing to 1.7 min.", "r²SCAN+U+rVV10 single point, 2 runs (12 atoms, 12 k-points, spin-polarised, cell with vacuum): 32 to 44 s each on 4 vCPUs (Intel Xeon).", "r²SCAN+U+rVV10 relaxation in a fixed cell, 3 runs (12 atoms, 12 k-points, spin-polarised, cell with vacuum): from 11 s (3 steps) to 28 s (4 steps) on 16 vCPUs (Intel Xeon), summing to 59 s.", "r²SCAN+U+rVV10 single point with band energies, 2 runs (12 atoms, 12 k-points, spin-polarised, cell with vacuum): 43 s (bands at 58 k-points) and 57 s (bands at 34 k-points) on 16 vCPUs (Intel Xeon).", "HSE06 single point with band energies (12 atoms, 9 k-points, bands at 5 k-points, spin-polarised, cell with vacuum): 70 s on 32 vCPUs (Intel Xeon).", "HSE06 single point with band energies (12 atoms, 3×3×3 k-mesh, bands at 4 k-points, spin-polarised): 34 s on 16 vCPUs (AMD EPYC).", "Together these used 2.0 vCPU-hours."]}}